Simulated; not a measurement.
{"fragment": "SiH3SiH2SiH2", "formula": "Si3H7", "covered_by": "acac*, 4 in the cell, or 2.6 a nm²", "abbreviations": {"acac": "acetylacetonate, C5H7O2"}, "face": "CoSi(100)", "about": "Part of a network of reactions for the thermal atomic layer deposition of CoSi on itself. The slab was cut from the crystal at rev-vdW-DF2's lattice (a = 4.419 Å), and is 7.5 Å thick, with its lowest 50% of atoms held and Co and Si outermost. In rev-vdW-DF2 it had the lowest surface energy, by only 1 to 3%, of 29 endings of 6 low-index faces that aren't polar, each in its smallest cell, at chemical potentials midway between those of the film's equilibria with its two neighbouring solids. In rev-vdW-DF2's tests of this slab with Cl, CO and an adatom, a finer k-mesh than the energies' moved an energy of adsorption by up to 0.008 eV (0.5%), a wider cell (where the site was the same) by 0.005 eV (0.3%), and more held layers by 0.01 eV (0.7%), where the percentages are of those energies' mean size. The clean slab has no moment in rev-vdW-DF2, but r²SCAN+rVV10 has a magnetic state that is 20 meV an atom lower, which isn't used.", "method": "Plane-wave PAW DFT in our DFT code. rev-vdW-DF2 made the structures and vibrations, from starts that learned potentials proposed, and r²SCAN+rVV10, optB88-vdW and RPBE are single points on those structures. optB88-vdW is close kin to rev-vdW-DF2, so their agreement shows little. RPBE has no dispersion, so it binds large fragments too weakly, to the slab and to each other. A star marks what is adsorbed. Energies are electronic, with no zero-point energy unless they say so. PET-MAD ran with D3 dispersion. The slab is Co64Si64, with its lowest 64 atoms held, in a cell of 1.56 nm² by 27.5 Å, with a dipole correction. Its k-mesh is 2×2 shifted for structures and 2×2 shifted for energies, which are extrapolated from a Gaussian smearing of 0.2 eV. Each energy had a search for lower electronic states. rev-vdW-DF2's also tested for a magnet, and the other methods have spin only where it found one. In a bond or a structure the slab's atoms are marked (s) and the layer's (l), and z is from the slab's highest atom under the layer alone. Atoms count as bonded within 1.22 times the sum of their covalent radii plus 0.1 Å, and hollows of different stacking aren't told apart. Wavenumbers are with the slab held still, so by the reduced mass the stretch of a bond to one of its atoms is too low, by up to about half where that atom is much the lighter. The layer is held still too, so the stretch of a heavy atom's bond to one of its light atoms can be several times too low. The layer's copies are spectators, and whatever the equation names is added to them. Every structure has that same count, which stay whole on the slab but are arranged anew, and its energy is taken against the layer alone, as its own search arranged it, which needn't be the lowest way. What is added can squeeze the spectators into the rest of a small cell, which can cost more than on a wide face at this coverage. Only a metal atom that is added, bare or in a complex, may bond to spectators, and not if one of its ligands is their like. Any other bond to one counts as another species, and so as another step. Whether such a layer would form, or last at a process's temperature, isn't tested here.", "the_layer_alone_in_rev-vdW-DF2": {"copies_by_their_bonds": {"C to 1 Co (×3); O to 1 Si (×2)": 1, "C to 1 Co (×2); O to 1 Si (×2)": 1, "C to 1 Co; C to 1 Co and 1 Si; O to 1 Si (×2)": 1, "O to 1 Co; O to 1 Si": 1}}, "known_errors": ["Against 9 binding energies of H, O and small molecules on Ru, Rh and Ir, derived from measurements, the mean absolute error was 0.33 eV (29% of the mean size) in rev-vdW-DF2, 0.49 (43%) in r²SCAN+rVV10, 0.33 (29%) in optB88-vdW and 0.29 (25%) in RPBE. In rev-vdW-DF2, all of them were too strong. RPBE's error is mostly that of NH₃ and two alkanes, which it binds too weakly or not at all. In rev-vdW-DF2, 7 differences between them of over 0.2 eV (0.61 on average) were 25% off, and 100% had the right sign. So rev-vdW-DF2 missed our pass mark (0.2 eV and 25%, with differences under 50% off and 85% right in sign). Trends between faces are barely tested. No measured case had a halogen, a precursor or a large ligand, or was on Mo or a compound.", "That check is of clean faces. Among spectators only two values were checked, water's binding among O on Ru and CO's barrier to burning among O on Rh (with 0.44 of a layer, against the measured 0.5), and the mean absolute error was 0.18 eV (20% of the mean size) in rev-vdW-DF2, 0.33 (37%) in r²SCAN+rVV10, 0.18 (21%) in optB88-vdW and 0.27 (30%) in RPBE. These are too few for a pass.", "A lower arrangement may exist. A fragment that is no step's reactant has seldom had such a start.", "Of 161 random states and tops on covered faces, a search twice as long from another seed found one lower by over 0.1 eV for 29 (18%), by 1.12 eV at most, and only a higher one for 25. It found one for 1 of the 2 that had none.", "In 14 random cases with no spin in the narrower cells, VASP's r²SCAN+rVV10 gave the saddles' heights over their two ends within 0.008 eV of this program's on average (1.0% of their mean size), and 0.04 eV at worst."], "search": "The learned potential PET-MAD relaxed 72 starts, and then 32 changes to the lowest. Some were set aside, as it bonded to a spectator (5 starts); it broke up (4 starts); a spectator broke up (3 starts); a spectator rose out of contact with the slab (2 starts); two spectators came within bonding distance (1 start). Another learned potential relaxed the lowest again. DFT relaxed 4 of the proposed structures.", "reaction": "3 SiH4(g) → SiH3SiH2SiH2* + 2.5 H2(g)", "its_energy_eV": {"covered": {"rev-vdW-DF2": -1.15, "r²SCAN+rVV10": -1.51, "optB88-vdW": -0.87, "RPBE": 0.33, "range": "1.84 eV, 191% of their mean size (0.64 eV without RPBE)", "signs": "differ, but only by RPBE's"}, "clean": {"rev-vdW-DF2": -3.41, "r²SCAN+rVV10": -3.95, "optB88-vdW": -2.95, "RPBE": -2.03}}, "rise_from_the_clean_face_eV": {"rev-vdW-DF2": 2.26, "r²SCAN+rVV10": 2.43, "optB88-vdW": 2.08, "RPBE": 2.35, "range": "0.35 eV, 15% of their mean size (0.35 eV without RPBE)", "signs": "agree"}, "in_rev-vdW-DF2": {"bonded": "Si to 2 Co and 2 Si; H to 1 Co (×3); Si to 1 Co and 1 Si (×2)", "bonded_on_the_clean_face": "Si to 2 Co and 2 Si; H to 1 Co (×3); Si to 1 Co and 1 Si (×2)", "bonds_to_the_slab_Å": {"Si1–Co(s)": [2.27, 2.34], "Si1–Si(s)": [2.72, 2.86], "H2–Co(s)": [1.55], "Si4–Co(s)": [2.26], "Si4–Si(s)": [2.44], "H6–Co(s)": [1.52], "Si7–Co(s)": [2.29], "Si7–Si(s)": [2.45], "H8–Co(s)": [1.55]}, "own_bonds_Å": {"Si1–H2": 1.72, "Si1–H3": 1.5, "Si1–Si4": 2.37, "Si4–H5": 1.51, "Si4–H6": 1.86, "Si4–Si7": 2.62, "Si7–H8": 1.76, "Si7–H9": 1.5, "Si7–H10": 1.51}, "bader_charge_e": 0.01, "bader_charges_e": {"Si1": 1.2, "Si4": 0.85, "Si7": 1.56}, "work_function_eV": {"the_layer_alone": 3.63, "with_it": 3.8}, "wavenumbers_cm-1": "137 170 181 223 246 293 303 324 403 423 426 473 489 525 565 608 631 662 690 779 888 948 1017 1731 1778 1844 2052 2065 2072 2116", "to_the_nearest_spectators_Å": ["H2–C(l) 2.28", "H8–H(l) 2.84", "Si7–H(l) 2.93"], "structure_Å": "Si1 0.00 0.00 1.27; H2 -1.69 0.28 1.39; H3 0.17 -1.01 2.37; Si4 1.21 1.98 1.75; H5 1.38 2.41 3.18; H6 1.62 3.72 1.25; Si7 3.60 0.89 1.86; H8 5.07 0.13 1.28; H9 4.15 2.19 2.36; H10 3.43 -0.03 3.04; Co(s) 0.71 -0.43 -0.92; Si(s) -0.40 1.85 -0.88; Si(s) -0.93 -2.09 -0.21; Co(s) -1.76 0.11 -0.16; Si(s) 2.34 1.10 -0.23; Co(s) 1.32 3.20 -0.15; Co(s) 4.45 0.17 -0.13; C(l) -3.24 0.78 2.99; H(l) 6.13 -1.36 3.46; H(l) 2.65 -1.87 2.04"}, "notes": ["Some of the clean face's values are from a cell of another width."], "doubts": ["Some of these results are doubtful; see the notes after them."], "notes_on_the_results": {"doubts": ["In rev-vdW-DF2 1 of 3 starts of SiH3SiH2SiH2* on the clean face didn't stay as they were. The lowest of those became SiH3SiHSiH2* + H*, 0.14 eV above the given state, which may be short-lived."]}, "run_times": ["a search for a fragment's layers with the learned potential PET-MAD (268 atoms): 9,609 s on 16 vCPUs (AMD EPYC).", "anneals by molecular dynamics, and relaxations with a learned potential, and not DFT (184 atoms): 136 s on one shared H100.", "relaxations with a learned potential, and not DFT, 2 runs (184 to 194 atoms): 2 to 3 s each on one shared H100.", "rev-vdW-DF2 relaxation of a slab in our DFT code, 8 runs (184 to 194 atoms): 391 to 1,120 s each on 16 vCPUs (AMD EPYC, Intel Xeon).", "rev-vdW-DF2 single point on a slab in our DFT code, with a search for lower electronic states, 3 runs (184 to 194 atoms): 101 to 2,833 s each on 16 vCPUs (AMD EPYC, Intel Xeon).", "a search for a fragment's poses with the learned potential PET-MAD (138 atoms): 990 s on 16 vCPUs (AMD EPYC).", "a search for a fragment's poses among spectators with the learned potential PET-MAD (194 atoms): 1,794 s on 16 vCPUs (AMD EPYC).", "r²SCAN+rVV10 single point on a slab in our DFT code, with a search for lower electronic states, 2 runs (184 to 194 atoms): 383 to 1,383 s each on 16 vCPUs (AMD EPYC, Intel Xeon).", "optB88-vdW single point on a slab in our DFT code, with a search for lower electronic states, 2 runs (184 to 194 atoms): 100 to 275 s each on 16 vCPUs (AMD EPYC, Intel Xeon).", "RPBE single point on a slab in our DFT code, with a search for lower electronic states, 2 runs (184 to 194 atoms): 63 to 134 s each on 16 vCPUs (AMD EPYC, Intel Xeon).", "rev-vdW-DF2 force constants of an adsorbate by finite differences in our DFT code, 2 runs (194 atoms): 738 to 954 s each on 16 vCPUs (AMD EPYC)."]}